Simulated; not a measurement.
{"formula": "V3MnFe", "space_group": "C2/m", "property": "Bader charges", "method": {"name": "r²SCAN, with Bader's analysis of the density", "program": "our DFT code", "known_error": "In our tests on over 100 crystals, our DFT code's and VASP's mean charges of an element differed by 0.01 e in the median, and by about 0.3 e at most, in perchlorates, where our DFT code's match a calculation with all the electrons."}, "notes": ["Sites are numbered by element in the order of the structure's list, and are given only where an element's atoms differ by 0.05 e or more.", "A Bader charge is not an oxidation state: in a salt it's usually smaller, and in an alloy it also counts how the atoms share the space.", "Our own script averages the atoms' charges, and gives any maximum of the density on a bond between two like atoms of a non-metal or metalloid to those atoms.", "Electrons between the atoms, as in an electride, count as an atom's unless the density has a maximum there.", "The remaining notes are on the crystal's structure and ground state.", "r²SCAN puts the magnetic metals Cr, Fe and Co too low in energy beside many of their compounds, so one that has been made can seem unstable, most of all where that element is among its competing phases.", "r²SCAN can give a metal moments that are too large, or that the real one lacks, and can choose the wrong order."], "caution": "The crystal's structure or ground state is in some doubt; see the notes after the results.", "values": {"mean_charges_e": {"V": 0.56, "Mn": -0.81, "Fe": -0.86}, "charges_of_unlike_sites_e": {"V1": 0.52, "V2": 0.63, "V3": 0.52}, "mean_basin_volumes_Å3": {"V": 11.0, "Mn": 14.1, "Fe": 14.2}}, "structure": {"cell": {"a": 8.804, "b": 4.092, "c": 7.048, "beta": 105.46}, "sites": [["V", "4i", 0.0561, 0, 0.3516], ["V", "4i", 0.2502, 0, 0.7535], ["V", "4i", 0.445, 0, 0.1482], ["Mn", "4i", 0.1503, 0, 0.049], ["Fe", "4i", 0.3507, 0, 0.4503]], "relaxed_in": "r²SCAN", "starting_structure": "a calculated one from the Alexandria database"}, "ground_state": {"method": "r²SCAN", "program": "our DFT code", "energy_above_hull_meV_per_atom": 112, "magnetic_order": "ferrimagnetic", "kind_of_order_is_decided_in_this_method": false}, "notes_on_the_results": {"notes": ["The remaining notes are on the crystal's structure and ground state.", "The magnetic order is undecided, since the lowest states are too close to rank with confidence."]}, "run_times": {"this_property": ["Our DFT code, r²SCAN single point with Bader charges (10 atoms, 784 k-points, spin-polarised): 1.9 min on 16 vCPUs (AMD EPYC)."]}}